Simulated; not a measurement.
{"formula": "Si3N4", "space_group": "P6_3/m", "property": "point defect", "of": {"defect": "N on Si's site"}, "method": {"name": "HSE06 supercell at one k-point, with the atoms relaxed from where r²SCAN left them after a search in PBEsol, and corrected for its size, with r²SCAN's changes of energy in a larger supercell of 168 atoms", "program": "VASP 6.6.1, with our DFT code for the band gap and the permittivities, and pydefect 0.10.1 for the correction", "known_error": "This sort of defect wasn't checked systematically, but donors' levels deeper than 0.1 eV were 0.3 eV from measured ones on average, and anion vacancies' 0.5 eV; those tests had no larger supercell and no relaxation in the hybrid."}, "notes": ["Only the nearest neighbours are listed, so longer bonds may be left out.", "The remaining notes are on the crystal's structure and ground state.", "The gap in r²SCAN is typically 20 to 30% too narrow, by our tests."], "caution": "Some of these results are doubtful; see the notes after them.", "values": {"host_band_gap_eV": 5.77, "stable_charges": null, "transition_levels": [{"charges": "+1/0", "above_valence_band_eV": 1.17, "below_conduction_band_eV": 4.6}, {"charges": "0/-1", "above_valence_band_eV": 2.35, "below_conduction_band_eV": 3.42}, {"charges": "-1/-2", "above_valence_band_eV": 3.02, "below_conduction_band_eV": 2.75}, {"charges": "-2/-3", "above_valence_band_eV": 3.91, "below_conduction_band_eV": 1.86}], "capture_of_a_carrier": {"charge_before": -2, "captures": "hole", "zero_phonon_line_eV": 3.02, "relaxation_energy_eV": 1.18, "mean_phonon_energy_meV": null, "huang_rhys_factor": null, "classical_barrier_to_nonradiative_capture_eV": null, "emission_peak_if_radiative_eV": 1.84, "emission_width_at_300_K_eV": 0.8}}, "structure": {"cell": {"a": 7.606, "c": 2.906}, "sites": [["Si", "6h", 0.1755, 0.4061, 0.25], ["N", "2c", "1/3", "2/3", 0.25], ["N", "6h", 0.3303, 0.2991, 0.25]], "relaxed_in": "r²SCAN", "starting_structure": "a measured one from the Crystallography Open Database"}, "ground_state": {"method": "r²SCAN", "program": "our DFT code", "energy_above_hull_meV_per_atom": 0, "magnetic_order": "none"}, "notes_on_the_results": {"notes": ["Charges from +1 to −3 were calculated, in a supercell of 84 atoms whose images lie 9.6 Å apart. There, at one mean-value k-point, away from Γ, VASP relaxed 22 defect structures with PBEsol, and then, with r²SCAN, the best at each charge that the defect held. A relaxation stops, often at its first step in the second functional, once it is predicted to gain under 4 meV more in the first or 8 meV in the second, and that gain is counted. One that runs out of steps may have up to 50 meV left. The size correction (after Kumagai and Oba) uses a static permittivity of 7.7.", "VASP then relaxed the perfect cell and five of the defect's structures in HSE06, on the same lattice. The perfect cell's atoms hardly moved. The valence-band top is the perfect cell's highest level, moved by r²SCAN's step from its k-point to the true top, and the gap of 5.8 eV is HSE06's by our DFT code.", "The study in r²SCAN has these doubts. A separate search, for the crystal's doping limits, found this defect lower in the first supercell, with a formation energy at the valence-band top of 24.66 eV at a charge of −4 and 30.04 eV at −5. So which charges are stable isn't settled, nor is any level or energy that this undercuts. The hybrid started only from its structures, so a level beside a charge of −4 and −5 isn't settled here either.", "With r²SCAN, VASP also relaxed the states that are stable or nearly so in a larger supercell, of 168 atoms whose images lie 13.2 Å apart, and corrected them likewise. That changed their energies by −0.02 eV at +1, −0.01 eV at 0, 0.00 eV at −1, +0.02 eV at −2 and +0.04 eV at −3. HSE06 wasn't run in that cell, and its energies at those charges are given the same changes.", "As the Fermi level rises through the gap, the defect's charge seems to go from +1 to 0, then −1, then −2, then −3. (+1/0) lies 1.17 eV above the valence-band top and 4.60 eV below the conduction-band bottom. (0/−1) lies 2.35 eV above the valence-band top and 3.42 eV below the conduction-band bottom. (−1/−2) lies 3.02 eV above the valence-band top and 2.75 eV below the conduction-band bottom. (−2/−3) lies 3.91 eV above the valence-band top and 1.86 eV below the conduction-band bottom.", "Counting from the valence-band top, the study from r²SCAN's energies, in the same gap, has (+1/0) at 1.10 eV; (0/−1) at 2.51 eV; (−1/−2) at 2.83 eV; (−2/−3) at 3.93 eV.", "At a charge of +1, it has 4 N at 1.52 Å, where Si had 4 N at 1.73 Å. At a charge of 0, with one unpaired electron and 77% of the atoms' spin on two N, it has 3 N at 1.45 Å, where Si had 4 N at 1.73 Å, and lies 0.4 Å off the site. At a charge of −1, it has 3 N at 1.47 Å, where Si had 4 N at 1.73 Å, and lies 0.9 Å off the site. At a charge of −2, with one unpaired electron and 74% of the atoms' spin on one N, it has 2 N at 1.44 Å, where Si had 4 N at 1.73 Å, and lies 1.5 Å off the site. At a charge of −3, it has 2 N at 1.48 to 1.59 Å, where Si had 4 N at 1.73 Å, and lies 1.8 Å off the site.", "The defect's own relaxation in HSE06 gained 0.01 eV at +1, 0.01 eV at 0, 0.01 eV at −1, 0.02 eV at −2 and 0.01 eV at −3.", "At a charge of −2 the defect can capture a hole from the valence-band top, which frees 3.02 eV. The atoms then rearrange, by 6.8 amu^½ Å in mass-weighted distance, and give 1.18 eV to phonons, so the emission peaks at 1.84 eV. Of that relaxation, 0.26 eV is the correction for the cell's size, mostly for the ions' polarisation beyond it. The motion and its forces are only those within the cell. An atom moves by 1.5 Å or more, so that distance is too long if a like site lies nearer. By the forces that set off that motion, the phonons' mean energy is 92 meV, and so the Huang–Rhys factor is 13. That makes the band 0.78 eV wide at half its height in the cold, and 0.80 eV at 300 K. The two states' parabolas cross 0.72 eV up, which is the classical barrier to capture without light. Any error in HSE06's gap passes into these energies. One pair of parabolas doesn't describe so long a move, so the phonons' energy, the Huang–Rhys factor and the barrier can't be trusted. In our one test, HSE06 put the emission of C in GaN 0.6 eV too low.", "HSE06 often makes so wide a gap too narrow, by a few tenths of an eV or, in the widest, by over 2 eV, so levels may lie further from one edge or both than is given, and one just inside the true gap may be missed."]}, "run_times": {"this_property": ["Our DFT code, r²SCAN single point (14 atoms, 72 k-points): 5 s on 4 vCPUs (AMD EPYC).", "Our DFT code, HSE06 single point with band energies (14 atoms, 63 k-points, bands at 6 k-points): 34 s on 16 vCPUs (AMD EPYC).", "Our DFT code, r²SCAN single point with band energies (14 atoms, 160 k-points, bands at 4 k-points): 6 s on 4 vCPUs (AMD EPYC).", "Our DFT code, r²SCAN DFPT Γ-point phonons, permittivity and Born charges with their ground state (14 atoms, 72 k-points, 72-point k-mesh for the density and further k-points of its own for the field's response): 18 s on 16 vCPUs (AMD EPYC).", "pydefect, finite-size charge corrections, 33 runs: 2 to 3 s each on 4 vCPUs, summing to 70 s.", "Its runs, timed or not, include those on the perfect crystal, and the semilocal search for the defect's structures."]}}